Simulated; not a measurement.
{"formula": "YRhSi2", "space_group": "Cmcm", "property": "optical response and colour of a metal", "method": {"name": "r²SCAN", "program": "dft", "known_error": "In our tests on 21 metals, its reflectance near 633 nm missed the measured one by 4 percentage points in the median, but by 19 to 28 in copper, TiN and AuAl₂, and in an earlier test by 38 in VN."}, "notes": ["The spectrum is that of independent particles, without local fields or spin–orbit coupling. The free electrons' damping isn't calculated, but taken as 0.1 eV. The transitions between bands are smeared by 0.1 eV, and their lifetimes, which would smooth peaks and dips, are left out.", "A reflectance is a flat surface's at normal incidence, and the colour is that of its mirror reflection in daylight. They and ε are means over polarisations. The film is free-standing and has that mean ε, and the sunlight is AM1.5G. The sphere is far smaller than the wavelength, and a value for a range is a mean over photon energy.", "The lowest plasmon is taken as the first energy at which ε₁ rises through zero with an ε₂ under 2, or under 5 if that zero is sharp. The strongest peak of energy loss can lie far higher. Over 8 eV ε₁ often grazes zero, so the plasmon can be many eV wide, and another zero could have counted. Its energy hasn't been tested against measurement."], "values": {"unscreened_plasma_energy_of_free_electrons_eV": 5.18, "least_unscreened_plasma_energy_over_polarisations_eV": 3.03, "polarisation_of_plasmon_and_onset": "along c", "lowest_plasmon_eV": 17.16, "interband_onset_eV": null, "reflectance_percent": {"450 nm": 43, "550 nm": 47, "633 nm": 50, "650 nm": 51}, "permittivity_at_633_nm": {"ε1": -0.93, "ε2": 13}, "interband_ε2": {"0.5 eV": 42, "0.75 eV": 32, "1 eV": 24, "1.25 eV": 16, "1.5 eV": 13, "2 eV": 12, "3 eV": 10, "5 eV": 7.6}, "plasmonic_quality_−ε1/ε2_at_633_nm": 0.07, "colour_CIELAB": {"L*": 74, "a*": 0, "b*": 4, "C*": 4}, "sunlight_absorbed_by_an_opaque_piece_percent": 42, "daylight_through_a_10_nm_film_percent": 34, "width_of_hyperbolic_range_eV": 0.0, "absorption_of_a_small_sphere_in_water_um2_per_um3": {"400 to 700 nm": 20, "700 to 1350 nm": 7.4}, "mean_interband_ε2_from_800_to_2500_nm": 24}, "structure": {"cell": {"a": 4.12, "b": 16.656, "c": 4.119}, "sites": [["Y", "4c", 0, 0.105, 0.25], ["Rh", "4c", 0, 0.3227, 0.25], ["Si", "4c", 0, 0.462, 0.25], ["Si", "4c", 0, 0.7495, 0.25]], "relaxed_in": "r²SCAN", "starting_structure": "a calculated one from the Alexandria database"}, "ground_state": {"method": "r²SCAN", "program": "dft", "energy_above_hull_meV_per_atom": 30, "magnetic_order": "none"}, "notes_on_the_results": {"notes": ["The free electrons' plasma energy is 5.18 eV (5.6 along a, 3.0 along b and 6.3 along c). The plasmon is given for light polarised along c, where the crystal conducts best. That polarisation's ε₁ first rises through zero at 3.07 eV, but with an ε₂ of 8.9 that is too damped to count as a plasmon. The lowest zero that is sharp, or has little loss, is the plasmon at 17.16 eV.", "For light polarised along c, the ε₂ of the transitions between bands is already over 1 at 0.3 eV, the lowest energy that is looked at, so no onset is given. A clear window, in which it stays under 1 just above the plasmon, is looked for only where the plasmon lies under 5 eV.", "At 633 nm, by axis, ε is −0.66 + 13i along a, 5.4 + 14i along b and −7.6 + 12i along c. Depending on the polarisation, it reflects 47% along a, 42% along b and 61% along c, a contrast of 19 points.", "The absorption of a small sphere of it in water has no strong, clear peak between 0.5 and 5 eV, but rises to 55 μm² per μm³ by 5 eV. The sphere's plasmon needs ε₁ near −3.5 and a small ε₂.", "From 3.87 eV to 7.48 eV, ε₁ is negative for one polarisation and positive for another, and that is the widest of several such stretches. But to count as hyperbolic it has to be larger in size than ε₂ in both, and no such range is 0.05 eV wide. Within that stretch it comes nearest at 5.65 eV, where ε is 1.5 + 8.1i along a, −1.6 + 8.2i along b and 0.80 + 6.9i along c."]}, "run_times": {"this_property": ["r²SCAN single point with independent-particle optics (8 atoms, 448 k-points, 224-point k-mesh for the optics, 100 bands, k·p interpolation between the k-points): 69 s on 4 vCPUs (AMD EPYC)."]}}